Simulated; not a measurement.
{"formula": "SrSnF4", "space_group": "P4/nmm", "property": "large polarons", "method": {"name": "r²SCAN+rVV10, by Fröhlich's model and Feynman's solution of it, from the band masses, the Born charges and the vibrations at Γ, with the response to a field in r²SCAN", "program": "dft", "known_error": "In our tests on six simple semiconductors and halides, the electrons' coupling lay within 20% of the value that follows from measurements in five (listed by Devreese, arXiv:cond-mat/0004497) and was half of it in CuCl (whose measured phonon we took from memory), and holes, edges of d or f bands and compounds of Pb, Bi or Po weren't tested."}, "notes": ["Spin–orbit coupling is left out. Where an edge is made of the levels of Sn, other than s levels, it can change that carrier's mass severalfold, and the other values change with the mass.", "Masses are in electron masses, at the polar phonons' energy from each band edge, and α is the Fröhlich coupling. The model leaves out short-range forces, which can trap a carrier whatever its α.", "Here k is in the reciprocal vectors of the cell that is given.", "The remaining notes are on the crystal's structure and ground state.", "The gap of a halide in r²SCAN+rVV10 is typically 25 to 35% too narrow, by our tests."], "caution": "The crystal's structure or ground state is in some doubt; see the notes after the results.", "values": {"electron_frohlich_coupling": 5.02, "electron_polaron_binding_meV": 221, "electron_polaron_mass_m_e": null, "hole_frohlich_coupling": 9.08, "hole_polaron_binding_meV": null, "hole_polaron_mass_m_e": null, "mean_longitudinal_polar_phonon_meV": 41}, "structure": {"origin_choice": 2, "cell": {"a": 4.232, "c": 10.268}, "sites": [["Sr", "2c", 0.25, 0.25, 0.1224], ["Sn", "2c", 0.25, 0.25, 0.628], ["F", "2a", 0.75, 0.25, 0], ["F", "2c", 0.25, 0.25, 0.8291], ["F", "4f", 0.75, 0.25, 0.303]], "relaxed_in": "r²SCAN+rVV10", "starting_structure": "a calculated one from the Materials Cloud three-dimensional crystals database, as copied in the data set Massive Atomic Diversity"}, "ground_state": {"method": "r²SCAN+rVV10", "program": "dft", "energy_above_hull_meV_per_atom": 15, "magnetic_order": "none"}, "notes_on_the_results": {"notes": ["ε∞ is 3.08 and ε₀ is 22.3, and 1/ε∞ − 1/ε₀, as a mean over directions, is 0.275. The longitudinal polar modes that screen most lie between 24 and 58 meV.", "Electrons, at M: the conductivity mass is 0.63, and α uses ⟨√m⟩² = 0.97, over 2 bands. Summed over the polar modes, α is 5.02, and with a mean phonon of 41 meV the length √(ħ/2mω) is 9.8 Å. The polaron is bound by 221 meV, and its mass is 7.7. With the band's anisotropy, the coupling adds to the polaron's mass, to first order, as α = 7.22 would in a round band. The bands' mixing, which is left out, would make the polaron heavier. By direction and band, the masses run from about 0.30 to 60 or more, so one mass stands for them only roughly. The polaron's mass counts as no value, since at so strong a coupling it rises steeply with any error in α, and the carrier may trap itself. The conductivity mass and the polaron's mass are unsure, since they depend on how the band is interpolated and averaged between the calculated directions.", "Holes, at a point near k = (0.2, 0.2, 0.05): the conductivity mass is 2.7, and α uses ⟨√m⟩² = 3.1. Summed over the polar modes, α is 9.08, and with a mean phonon of 41 meV the length √(ħ/2mω) is 5.5 Å. The polaron is bound by 474 meV, and its mass is 290. With the band's anisotropy, the coupling adds to the polaron's mass, to first order, as α = 11.54 would in a round band. By direction and band, the masses run from about 1.5 to 23 or more, so one mass stands for them only roughly. The polaron's binding and mass count as no value, since so strongly coupled a carrier may well trap itself and hop, which a large polaron's model doesn't describe.", "Each band within 0.12 eV of an edge is calculated out to 0.4 Å⁻¹ from it, and interpolated smoothly between the calculated directions. The conductivity mass is from the carriers' mean squared speed in those bands, by Boltzmann's weights. Their kT is set to two fifths of the phonons' energy, so that a parabolic band's current would be carried at that energy.", "For the coupling and the range of masses, a band is taken as a parabola in each direction, which understates α and the polaron's mass where it flattens further out. Where it doesn't reach the phonons' energy, the parabola is fitted where it comes nearest to that, and is rough. In the coupling, a split-off band counts by its Boltzmann factor at 300 K, or is left out if it's over 0.04 eV away and flat in some direction. A polaron's mass is the conductivity mass times the factor that Feynman's whole solution gives for the ellipsoid that best fits its band.", "The remaining notes are on the crystal's structure and ground state.", "Learned potentials relaxed some other structures of this formula and put them higher, and DFT didn't calculate them, so one may still be lower."]}, "run_times": {"this_property": ["r²SCAN+rVV10 finite-difference Γ-point phonons with their ground state (12 atoms, 64 k-points): 19 s on 16 vCPUs (AMD EPYC).", "r²SCAN DFPT permittivity and Born charges with their ground state (12 atoms, 64 k-points, 64-point k-mesh for the density and further k-points of its own for the field's response): 9 s on 16 vCPUs (Intel Xeon).", "r²SCAN+rVV10 single point with band energies, 2 runs (12 atoms, 64 k-points): 7 s (bands at 1 k-point) and 10 s (bands at 49 k-points) on 4 vCPUs (AMD EPYC).", "r²SCAN+rVV10 single point with band energies (12 atoms, 64 k-points, bands at 190 k-points): 12 s on 16 vCPUs (AMD EPYC).", "Together these used 12 vCPU-minutes."]}}